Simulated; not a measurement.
{"formula": "La2CuZn", "space_group": "P4/mmm", "property": "orbital make-up of the electronic states", "method": {"name": "r²SCAN, with Löwdin's projections of the states", "program": "our DFT code", "known_error": "In our tests on 61 crystals, our DFT code and VASP agreed within 0.05 eV on a centre and 1 point on a share nine times in ten, but another choice of orbitals often changes a share by 10 to 60% of itself, and typically moves a centre by 0.1 eV, or by 0.3 for an early metal's d and 0.7 for a metal's p."}, "notes": ["Our DFT code projects the states on free atoms' orbitals, made orthogonal by Löwdin's method, and our own script averages over energy, so counts and shares are approximate.", "A shell's centre is the mean energy of the middle 80% of its filled states, over all its element's atoms, and its marks are the means around their 10% and 90% points. Its count includes its share of the bonds, so a formally empty shell has one too.", "In our tests against measurement (in arXiv:1505.05245 and arXiv:2007.11150), r²SCAN put the d states of Zn and Cd 1.6 to 3.2 eV too high.", "Energies are from the Fermi level, and states are counted down to −12 eV, or −17 for La 5d and Zn 3d. A shell may have gaps between its marks, so its centre is a mean and needn't be a level. Weight in a distant band can pull a mark far out, and the centre too.", "Densities of states are of both spins, and are converged to about 5%, except beside narrow peaks and in dips. Those at the Fermi level are averaged over about 0.1 eV, so beside a steep edge they take in its tail.", "The rest of the states lies in shells that aren't named, such as most elements' outer s, or in no orbital, as between the atoms. Most metals' empty p shells aren't projected on, so their neighbours' counts and shares take in part of that weight.", "The d shell of La is wide enough to take in part of the neighbours' states, so its weight in the filled states and at the Fermi level can be too high.", "The f shell of La is empty in the free atom, so its count is mixed in from other states, and its weight in the filled states and at the Fermi level depends much on the projection."], "caution": "The crystal's structure or ground state is in some doubt; see the notes after the results.", "values": {"filled_shells": {"La 5d": {"electrons_per_atom": 2.5, "centre_eV": -1.72, "lower_mark_eV": -4.1, "upper_mark_eV": -0.2}, "La 4f": {"electrons_per_atom": 0.2, "centre_eV": -1.17, "lower_mark_eV": -3.4, "upper_mark_eV": -0.1}, "Cu 3d": {"electrons_per_atom": 9.7, "centre_eV": -2.89, "lower_mark_eV": -3.1, "upper_mark_eV": -2.6}, "Zn 3d": {"electrons_per_atom": 9.9, "centre_eV": -7.28, "lower_mark_eV": -7.3, "upper_mark_eV": -7.2}}, "states_at_the_fermi_level_per_eV_per_atom": 1.06, "mean_states_per_eV_per_atom_in_ranges_from_the_fermi_level": {"−1.5 to 0 eV": 0.73, "−0.3 to 0 eV": 0.77, "0 to 0.3 eV": 1.17, "0 to 1.5 eV": 1.1}, "shares_at_the_fermi_level_percent": {"La 5d": 73, "La 4f": 6, "Cu 3d": 5, "Zn 3d": 1, "the rest": 14}, "states_at_the_fermi_level_per_eV_per_atom_of_its_element": {"La 5d": 1.56, "La 4f": 0.13, "Cu 3d": 0.23, "Zn 3d": 0.025}}, "structure": {"cell": {"a": 5.233, "c": 3.715}, "sites": [["La", "2e", 0, 0.5, 0.5], ["Cu", "1a", 0, 0, 0], ["Zn", "1c", 0.5, 0.5, 0]], "relaxed_in": "r²SCAN", "starting_structure": "a calculated one from the Alexandria database"}, "ground_state": {"method": "r²SCAN", "program": "our DFT code", "energy_above_hull_meV_per_atom": 43, "magnetic_order": "none"}, "notes_on_the_results": {"notes": ["Within 1.5 eV of the Fermi level the density of states, per eV and atom and averaged over about 0.1 eV, is highest (1.99) at +1.30 eV. Within 1.5 eV of the Fermi level it is lowest (0.36) at the lower end of that range.", "The remaining notes are on the crystal's structure and ground state.", "Another structure of this formula, one built by analogy with a form of Tb₂CuZn, in space group P4/mmm too but with its atoms arranged differently, lies 12 meV per atom below the crystal."]}, "run_times": {"this_property": ["Our DFT code, r²SCAN single point with density of states (4 atoms, 490 k-points, 3,042-point k-mesh for the density of states): 53 s on 4 vCPUs (Intel Xeon)."]}}